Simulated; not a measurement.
{"material": "amorphous Al₀.₆Si₀.₄O₁.₇ on InAlAs₂", "family": "amorphous insulators on silicon, germanium and other cubic channels", "design": {"channel": "InAlAs2", "host": "Al", "guest": "Si", "share": 0.4, "nitrogen": 0}, "what": "one periodic stack of amorphous Al₀.₆Si₀.₄O₁.₇ and InAlAs₂(001), with two interfaces", "formula": "Al60In24As40O114Si24", "method": "A stack is periodic, with two abrupt interfaces on InAlAs₂(001), and has no native oxide, interlayer, hydrogen or fixed charge. Both of the channel's faces end in Al and In. The insulator has just enough extra anions to take the electrons of the faces' cut bonds. The channel is an unstrained, ordered cell of eight atoms, and not a random alloy. The insulator was melted and quenched between the faces by the learned potential PET-MAD, with every mass set to 25 u, under restraints that keep the channel whole, its back bonds free of anions, the anions apart and the film unpolarised. Then r²SCAN relaxed it for up to about eight steps at one k-point, with the channel's inner planes held, and lined up the two sides by the potentials at their atoms. The insulator's edges are medians over 6 cells of the glass alone, which PET-MAD quenched and r²SCAN relaxed. They are from PBE0 with 1/ε∞ of exact exchange, in one snapshot of PET-MAD's zero-point and 300 K vibrations. The channel's edges are HSE06's at r²SCAN's lattice, with the valence edge raised as spin–orbit coupling raises r²SCAN's. The code is our DFT code, but for the channel's lattice and spin–orbit shift and the glass's ε∞, which are VASP's.", "check_against_measurements": {"summary": "This method failed its check, against internal photoemission from one group on 12 channels and photoemission from seven groups on silicon. Between channels, a change in the insulator's conduction edge over the channel's valence edge was 0.68 eV off (root mean square), where 0.5 was allowed and predicting no change gives 0.70. A change of insulator was 0.69 eV off for electrons, against 0.64, and 0.87 for holes, against 0.92. Without silica, both were about twice as far off as predicting no change. Against internal photoemission, the conduction edges of insulators other than silica lay 0.5 eV too low on silicon, on average, and 0.5 eV too high on germanium. Barriers for holes were 0.7 eV too high on average, and Al₂O₃'s and HfO₂'s on silicon 0.9 to 2.3 eV too high. Nine of the alloy channels weren't compared, SiGe among them. The channel's gap, which the barrier for electrons subtracts, is unchecked, as are the density, the permittivity and the bonds.", "properties": {}}, "caveats": ["The potential feels no long-range field, and it sets where the ions near the interface end up, and so the interface's dipole. Melting eight pairs again in r²SCAN moved their mean barriers by up to 0.7 eV, and the standard errors leave that out.", "A stack has a gap if r²SCAN gives it over 0.3 eV at its one k-point. The others are averaged in, and the mean is unsound if they are the majority.", "By our own rule, a cell is partly crystallised if its cations' strongest Bragg peak is over half a perfect crystal's. Glassy ones have 0.15 to 0.4 of it, and some lie between.", "The hybrid's gaps of these glasses can miss those of real films by about 2 eV either way. Silica's is 9.9 eV against a measured 8.9 (Afanas'ev and Stesmans, 2000)."], "against_photoemission": "This very pair wasn't compared. In the check's Al₂O₃ on InAlAs₂, the insulator's conduction edge over the channel's valence edge is 0.50 eV below one group's measured value, and the barrier for holes is 1.56 eV above what follows from that group's gap of the insulator. This design may miss by another amount.", "this_stack": {"electron_barrier_ev": 3.146, "hole_barrier_ev": 3.633, "r2scan_gap_at_one_k_point_ev": 1.789}, "mean_of_all_stacks": {"electron_barrier_ev": 2.585, "hole_barrier_ev": 4.193, "percent_with_a_gap": 100.0}, "partly_crystallised": false, "strongest_bragg_peak_of_the_cations": 0.164, "mean_atom_of_the_channel_faces": {"bonds_to_insulator_anions": 2.312, "bonds_to_insulator_cations": 0.438, "bonds_along_the_face": 0.0, "share_with_under_four_bonds": 0.0}, "largest_force_left_ev_angstrom": 0.109, "quench_ps": 13.8, "structure_from_learned_potential": {"lattice_angstrom": [[11.771, 0.0, 0.0], [0.0, 11.771, 0.0], [0.0, 0.0, 33.639]], "sites_fractional": [["Al", 0.0648, 0.0418, 0.4503], ["In", 0.2788, 0.2761, 0.4287], ["Al", 0.0485, 0.4969, 0.4359], ["In", 0.223, 0.7307, 0.4389], ["Al", 0.5077, 0.0032, 0.4542], ["In", 0.7266, 0.2269, 0.4325], ["Al", 0.489, 0.5234, 0.4326], ["In", 0.7406, 0.7429, 0.4276], ["As", 0.1274, 0.3792, 0.3847], ["As", 0.4083, 0.129, 0.3939], ["As", 0.1132, 0.8873, 0.3989], ["As", 0.3817, 0.6496, 0.3905], ["As", 0.6036, 0.377, 0.3941], ["As", 0.8954, 0.1273, 0.3946], ["As", 0.612, 0.8937, 0.3958], ["As", 0.9054, 0.6219, 0.3967], ["Al", 0.9962, 0.2491, 0.3485], ["In", 0.2571, 0.0064, 0.3527], ["Al", 0.0046, 0.7575, 0.3513], ["In", 0.2619, 0.5136, 0.3467], ["Al", 0.5024, 0.2541, 0.3479], ["In", 0.7583, 0.0083, 0.3505], ["Al", 0.5072, 0.7628, 0.3492], ["In", 0.7534, 0.4985, 0.3524], ["As", 0.1142, 0.125, 0.3062], ["As", 0.3858, 0.375, 0.3062], ["As", 0.1142, 0.625, 0.3062], ["As", 0.3858, 0.875, 0.3062], ["As", 0.6142, 0.125, 0.3062], ["As", 0.8858, 0.375, 0.3062], ["As", 0.6142, 0.625, 0.3062], ["As", 0.8858, 0.875, 0.3062], ["Al", 0.0, 0.0, 0.2624], ["In", 0.25, 0.25, 0.2624], ["Al", 0.0, 0.5, 0.2624], ["In", 0.25, 0.75, 0.2624], ["Al", 0.5, 0.0, 0.2624], ["In", 0.75, 0.25, 0.2624], ["Al", 0.5, 0.5, 0.2624], ["In", 0.75, 0.75, 0.2624], ["As", 0.1142, 0.375, 0.2187], ["As", 0.3858, 0.125, 0.2187], ["As", 0.1142, 0.875, 0.2187], ["As", 0.3858, 0.625, 0.2187], ["As", 0.6142, 0.375, 0.2187], ["As", 0.8858, 0.125, 0.2187], ["As", 0.6142, 0.875, 0.2187], ["As", 0.8858, 0.625, 0.2187], ["Al", 0.0, 0.25, 0.175], ["In", 0.25, 0.0, 0.175], ["Al", 0.0, 0.75, 0.175], ["In", 0.25, 0.5, 0.175], ["Al", 0.5, 0.25, 0.175], ["In", 0.75, 0.0, 0.175], ["Al", 0.5, 0.75, 0.175], ["In", 0.75, 0.5, 0.175], ["As", 0.1142, 0.125, 0.1312], ["As", 0.3858, 0.375, 0.1312], ["As", 0.1142, 0.625, 0.1312], ["As", 0.3858, 0.875, 0.1312], ["As", 0.6142, 0.125, 0.1312], ["As", 0.8858, 0.375, 0.1312], ["As", 0.6142, 0.625, 0.1312], ["As", 0.8858, 0.875, 0.1312], ["Al", 0.9999, 0.9974, 0.0886], ["In", 0.2435, 0.2571, 0.0892], ["Al", 0.9976, 0.4995, 0.0876], ["In", 0.2507, 0.7493, 0.0858], ["Al", 0.493, 0.0102, 0.0897], ["In", 0.7483, 0.2517, 0.086], ["Al", 0.4945, 0.5048, 0.0874], ["In", 0.7521, 0.7504, 0.0898], ["As", 0.1073, 0.3746, 0.0444], ["As", 0.3901, 0.1446, 0.0479], ["As", 0.1044, 0.869, 0.0416], ["As", 0.3924, 0.633, 0.0402], ["As", 0.6009, 0.3775, 0.0425], ["As", 0.8946, 0.1244, 0.0458], ["As", 0.6221, 0.8893, 0.0519], ["As", 0.8862, 0.6301, 0.0434], ["Al", 0.0162, 0.2314, 0.9988], ["In", 0.2301, 0.0302, 0.0151], ["Al", 0.0245, 0.7177, 0.9957], ["In", 0.2472, 0.4985, 0.0035], ["Al", 0.4813, 0.2791, 0.9886], ["In", 0.7702, 0.985, 0.0061], ["Al", 0.5145, 0.7826, 0.004], ["In", 0.7165, 0.5367, 0.0077], ["O", 0.2137, 0.4388, 0.6902], ["Si", 0.2825, 0.5535, 0.8121], ["O", 0.0031, 0.801, 0.7855], ["O", 0.4384, 0.0605, 0.7699], ["O", 0.772, 0.4619, 0.4653], ["O", 0.5544, 0.9087, 0.492], ["O", 0.6072, 0.4804, 0.8722], ["O", 0.9993, 0.2901, 0.8824], ["Si", 0.5026, 0.9349, 0.5357], ["O", 0.8339, 0.6315, 0.5721], ["O", 0.8519, 0.1254, 0.8912], ["Si", 0.1663, 0.1657, 0.7146], ["Al", 0.3663, 0.3106, 0.587], ["O", 0.7858, 0.7996, 0.7528], ["O", 0.6406, 0.9389, 0.7087], ["O", 0.595, 0.3162, 0.9501], ["O", 0.6088, 0.5252, 0.5167], ["Al", 0.689, 0.6837, 0.6675], ["O", 0.9103, 0.4073, 0.763], ["Al", 0.7852, 0.9764, 0.5624], ["O", 0.7493, 0.7208, 0.9128], ["O", 0.6271, 0.925, 0.7847], ["Al", 0.2817, 0.9288, 0.4969], ["Al", 0.9427, 0.3188, 0.6353], ["O", 0.9236, 0.0177, 0.5497], ["O", 0.9755, 0.7064, 0.9471], ["O", 0.8137, 0.7709, 0.6466], ["Al", 0.8857, 0.125, 0.513], ["O", 0.9058, 0.4489, 0.6155], ["O", 0.0979, 0.6079, 0.8857], ["Si", 0.2997, 0.3729, 0.929], ["O", 0.387, 0.5931, 0.8383], ["Al", 0.465, 0.5479, 0.8794], ["Si", 0.8296, 0.4872, 0.5792], ["Al", 0.4024, 0.1665, 0.7343], ["O", 0.5217, 0.0297, 0.8386], ["Si", 0.6501, 0.4386, 0.8258], ["Al", 0.7831, 0.1526, 0.7789], ["O", 0.8618, 0.0123, 0.6741], ["O", 0.0856, 0.2954, 0.6167], ["O", 0.9793, 0.7921, 0.5143], ["O", 0.7514, 0.9974, 0.6101], ["Al", 0.33, 0.9504, 0.7517], ["Al", 0.012, 0.9338, 0.5182], ["O", 0.589, 0.734, 0.6996], ["Si", 0.8817, 0.5229, 0.7872], ["O", 0.4536, 0.4239, 0.5677], ["O", 0.3902, 0.3128, 0.7435], ["O", 0.0553, 0.0909, 0.7118], ["O", 0.9283, 0.903, 0.8924], ["Al", 0.5474, 0.2176, 0.6554], ["O", 0.5023, 0.1314, 0.9674], ["O", 0.6368, 0.1468, 0.7806], ["O", 0.9006, 0.6231, 0.7553], ["Si", 0.6907, 0.5616, 0.4821], ["O", 0.2718, 0.083, 0.7297], ["Al", 0.8586, 0.725, 0.5288], ["O", 0.3618, 0.998, 0.4624], ["O", 0.5612, 0.8632, 0.5697], ["O", 0.8607, 0.2069, 0.7377], ["O", 0.1272, 0.6188, 0.9838], ["O", 0.4216, 0.8791, 0.7217], ["O", 0.6961, 0.9492, 0.8876], ["O", 0.5181, 0.0738, 0.5412], ["O", 0.1577, 0.5706, 0.4607], ["Si", 0.0955, 0.5628, 0.8418], ["O", 0.3929, 0.4365, 0.9022], ["O", 0.4912, 0.8705, 0.6483], ["O", 0.3861, 0.4733, 0.4644], ["O", 0.6867, 0.5309, 0.9459], ["Si", 0.0528, 0.9535, 0.8739], ["O", 0.6108, 0.6073, 0.4453], ["O", 0.6076, 0.2784, 0.5296], ["Al", 0.4653, 0.442, 0.7575], ["O", 0.5744, 0.3593, 0.6606], ["O", 0.3011, 0.0375, 0.9549], ["O", 0.9404, 0.0249, 0.4781], ["O", 0.6739, 0.1467, 0.6597], ["O", 0.4496, 0.1378, 0.6864], ["Al", 0.073, 0.5657, 0.9345], ["O", 0.4515, 0.8986, 0.9814], ["Al", 0.3363, 0.1144, 0.6492], ["Al", 0.1377, 0.8114, 0.8068], ["O", 0.0037, 0.3859, 0.4709], ["Si", 0.4348, 0.0091, 0.9542], ["Si", 0.6424, 0.6627, 0.9329], ["O", 0.2741, 0.5752, 0.5381], ["O", 0.7162, 0.5429, 0.6716], ["O", 0.8702, 0.1926, 0.6252], ["O", 0.7343, 0.0853, 0.9567], ["Al", 0.3547, 0.537, 0.5807], ["Si", 0.9202, 0.7609, 0.7507], ["O", 0.4838, 0.9881, 0.9107], ["Si", 0.8667, 0.3427, 0.7233], ["O", 0.9569, 0.4728, 0.9305], ["O", 0.0446, 0.9005, 0.6335], ["O", 0.0343, 0.2254, 0.5278], ["Al", 0.9624, 0.1644, 0.8572], ["O", 0.7702, 0.6761, 0.4897], ["Si", 0.5588, 0.0412, 0.7931], ["O", 0.536, 0.4498, 0.8012], ["Si", 0.7161, 0.9143, 0.7481], ["O", 0.951, 0.3417, 0.6865], ["O", 0.1974, 0.4594, 0.9421], ["O", 0.1075, 0.0311, 0.9092], ["Si", 0.9283, 0.3444, 0.9191], ["O", 0.2571, 0.2491, 0.9154], ["Al", 0.9129, 0.0746, 0.7182], ["O", 0.9328, 0.2735, 0.9603], ["Al", 0.1241, 0.199, 0.575], ["Al", 0.2634, 0.5005, 0.4921], ["Al", 0.7588, 0.7427, 0.5986], ["O", 0.7831, 0.8291, 0.5569], ["O", 0.7879, 0.337, 0.9036], ["O", 0.192, 0.4638, 0.8324], ["O", 0.8391, 0.9001, 0.9583], ["Al", 0.9287, 0.8662, 0.6626], ["O", 0.6797, 0.3107, 0.8343], ["O", 0.7566, 0.5128, 0.8086], ["O", 0.2641, 0.7771, 0.4969], ["O", 0.9732, 0.5379, 0.8233], ["O", 0.7363, 0.0862, 0.5293], ["O", 0.2593, 0.2419, 0.5633], ["O", 0.8295, 0.2429, 0.4871], ["O", 0.1886, 0.8358, 0.579], ["Al", 0.7546, 0.2215, 0.8654], ["O", 0.12, 0.0529, 0.5807], ["O", 0.2269, 0.2113, 0.6711], ["O", 0.8164, 0.015, 0.755], ["O", 0.2421, 0.8793, 0.7814], ["O", 0.523, 0.6544, 0.9102], ["O", 0.1768, 0.6539, 0.8117], ["Si", 0.6132, 0.1482, 0.5179], ["Al", 0.8128, 0.001, 0.9164], ["Al", 0.865, 0.3845, 0.4938], ["O", 0.1177, 0.1847, 0.4556], ["Al", 0.5957, 0.4142, 0.5505], ["O", 0.0297, 0.0471, 0.8393], ["O", 0.8496, 0.1906, 0.8226], ["Al", 0.6634, 0.4129, 0.9162], ["O", 0.6194, 0.7036, 0.9796], ["O", 0.2112, 0.3546, 0.49], ["Si", 0.1551, 0.944, 0.6083], ["O", 0.3665, 0.9061, 0.5405], ["O", 0.9633, 0.8109, 0.7087], ["O", 0.2618, 0.995, 0.635], ["O", 0.5447, 0.4926, 0.7201], ["O", 0.6284, 0.6971, 0.6175], ["O", 0.702, 0.4432, 0.5839], ["O", 0.734, 0.3698, 0.7168], ["Si", 0.5298, 0.8565, 0.6942], ["Al", 0.5056, 0.7805, 0.6079], ["O", 0.1247, 0.8505, 0.8566], ["O", 0.6246, 0.1567, 0.8895], ["O", 0.1401, 0.9761, 0.4932], ["O", 0.3618, 0.3555, 0.9744], ["O", 0.1619, 0.2715, 0.7445], ["Al", 0.6298, 0.1735, 0.9415], ["Al", 0.8755, 0.7907, 0.924], ["Si", 0.7864, 0.094, 0.6411], ["Al", 0.2879, 0.7574, 0.5511], ["Si", 0.093, 0.2845, 0.4886], ["Al", 0.1963, 0.3598, 0.6479], ["O", 0.1301, 0.1505, 0.9819], ["O", 0.291, 0.427, 0.6128], ["O", 0.8866, 0.4471, 0.538], ["O", 0.4283, 0.2087, 0.6193], ["Al", 0.192, 0.1268, 0.9334], ["O", 0.318, 0.4994, 0.7682], ["Si", 0.5849, 0.0206, 0.8803], ["O", 0.3915, 0.6885, 0.5873], ["Al", 0.2503, 0.3871, 0.7355], ["Si", 0.6407, 0.4433, 0.6906], ["O", 0.5975, 0.1286, 0.4688]]}, "structure_after_r2scan": {"lattice_angstrom": [[11.771, 0.0, 0.0], [0.0, 11.771, 0.0], [0.0, 0.0, 33.639]], "sites_fractional": [["Al", 0.0686, 0.0252, 0.4497], ["In", 0.2896, 0.2811, 0.431], ["Al", 0.0431, 0.4801, 0.4353], ["In", 0.216, 0.7151, 0.4382], ["Al", 0.5102, 0.9751, 0.4542], ["In", 0.7201, 0.2099, 0.4329], ["Al", 0.4844, 0.5064, 0.431], ["In", 0.7352, 0.7288, 0.43], ["As", 0.13, 0.3665, 0.3851], ["As", 0.4056, 0.1234, 0.3958], ["As", 0.1133, 0.876, 0.3975], ["As", 0.3797, 0.641, 0.3912], ["As", 0.6022, 0.3635, 0.3934], ["As", 0.893, 0.1221, 0.3941], ["As", 0.6128, 0.8807, 0.3955], ["As", 0.9024, 0.6146, 0.3974], ["Al", 0.9941, 0.2459, 0.3483], ["In", 0.2557, 0.0044, 0.3535], ["Al", 0.0003, 0.7521, 0.3512], ["In", 0.2569, 0.5079, 0.3471], ["Al", 0.4954, 0.2464, 0.3477], ["In", 0.7551, 0.0037, 0.3505], ["Al", 0.5027, 0.7564, 0.3492], ["In", 0.7498, 0.4932, 0.3529], ["As", 0.1142, 0.125, 0.3062], ["As", 0.3858, 0.375, 0.3062], ["As", 0.1142, 0.625, 0.3062], ["As", 0.3858, 0.875, 0.3062], ["As", 0.6142, 0.125, 0.3062], ["As", 0.8858, 0.375, 0.3062], ["As", 0.6142, 0.625, 0.3062], ["As", 0.8858, 0.875, 0.3062], ["Al", 0.0, 0.0, 0.2624], ["In", 0.25, 0.25, 0.2624], ["Al", 0.0, 0.5, 0.2624], ["In", 0.25, 0.75, 0.2624], ["Al", 0.5, 0.0, 0.2624], ["In", 0.75, 0.25, 0.2624], ["Al", 0.5, 0.5, 0.2624], ["In", 0.75, 0.75, 0.2624], ["As", 0.1142, 0.375, 0.2187], ["As", 0.3858, 0.125, 0.2187], ["As", 0.1142, 0.875, 0.2187], ["As", 0.3858, 0.625, 0.2187], ["As", 0.6142, 0.375, 0.2187], ["As", 0.8858, 0.125, 0.2187], ["As", 0.6142, 0.875, 0.2187], ["As", 0.8858, 0.625, 0.2187], ["Al", 0.0, 0.25, 0.175], ["In", 0.25, 0.0, 0.175], ["Al", 0.0, 0.75, 0.175], ["In", 0.25, 0.5, 0.175], ["Al", 0.5, 0.25, 0.175], ["In", 0.75, 0.0, 0.175], ["Al", 0.5, 0.75, 0.175], ["In", 0.75, 0.5, 0.175], ["As", 0.1142, 0.125, 0.1312], ["As", 0.3858, 0.375, 0.1312], ["As", 0.1142, 0.625, 0.1312], ["As", 0.3858, 0.875, 0.1312], ["As", 0.6142, 0.125, 0.1312], ["As", 0.8858, 0.375, 0.1312], ["As", 0.6142, 0.625, 0.1312], ["As", 0.8858, 0.875, 0.1312], ["Al", 0.0013, 0.9949, 0.088], ["In", 0.2449, 0.2554, 0.0888], ["Al", 0.9991, 0.497, 0.0869], ["In", 0.2513, 0.7474, 0.0856], ["Al", 0.4962, 0.0069, 0.0891], ["In", 0.7496, 0.2497, 0.086], ["Al", 0.4965, 0.5018, 0.0867], ["In", 0.7546, 0.7477, 0.0896], ["As", 0.1053, 0.3683, 0.0431], ["As", 0.3909, 0.1405, 0.0471], ["As", 0.103, 0.8619, 0.0404], ["As", 0.3904, 0.6271, 0.0395], ["As", 0.5996, 0.3698, 0.0416], ["As", 0.8929, 0.1203, 0.045], ["As", 0.6224, 0.8827, 0.0507], ["As", 0.886, 0.6258, 0.0423], ["Al", 0.0165, 0.2218, 0.9973], ["In", 0.2328, 0.0215, 0.0147], ["Al", 0.0234, 0.7087, 0.9935], ["In", 0.2458, 0.4909, 0.0018], ["Al", 0.4781, 0.2691, 0.9876], ["In", 0.7711, 0.9773, 0.0048], ["Al", 0.5136, 0.773, 0.0039], ["In", 0.7168, 0.5288, 0.0067], ["O", 0.2066, 0.4092, 0.6895], ["Si", 0.2765, 0.5299, 0.8108], ["O", 0.9976, 0.7779, 0.7865], ["O", 0.4322, 0.0322, 0.7688], ["O", 0.7688, 0.4381, 0.4632], ["O", 0.5578, 0.8785, 0.4915], ["O", 0.6037, 0.4606, 0.87], ["O", 0.9922, 0.2793, 0.879], ["Si", 0.5045, 0.9023, 0.5352], ["O", 0.8315, 0.6089, 0.5723], ["O", 0.8532, 0.1133, 0.8909], ["Si", 0.1605, 0.1361, 0.7136], ["Al", 0.3604, 0.2823, 0.5855], ["O", 0.7792, 0.7732, 0.7568], ["O", 0.6367, 0.9076, 0.7096], ["O", 0.5908, 0.3051, 0.949], ["O", 0.5955, 0.49, 0.5114], ["Al", 0.6868, 0.6527, 0.6667], ["O", 0.8986, 0.3839, 0.7609], ["Al", 0.7909, 0.9514, 0.5613], ["O", 0.7436, 0.7102, 0.9114], ["O", 0.6199, 0.9017, 0.7859], ["Al", 0.2818, 0.9032, 0.4966], ["Al", 0.936, 0.2916, 0.6337], ["O", 0.9275, 0.9911, 0.5472], ["O", 0.9709, 0.6929, 0.9454], ["O", 0.8095, 0.7438, 0.6464], ["Al", 0.8876, 0.1023, 0.5116], ["O", 0.9005, 0.4205, 0.613], ["O", 0.0897, 0.5904, 0.8834], ["Si", 0.2945, 0.3596, 0.9278], ["O", 0.3821, 0.5722, 0.8359], ["Al", 0.4612, 0.5298, 0.8772], ["Si", 0.8262, 0.465, 0.5772], ["Al", 0.3968, 0.1384, 0.7333], ["O", 0.5162, 0.0164, 0.8384], ["Si", 0.6469, 0.4199, 0.8236], ["Al", 0.7764, 0.1286, 0.778], ["O", 0.8559, 0.9881, 0.6733], ["O", 0.08, 0.2689, 0.6158], ["O", 0.9734, 0.7662, 0.5102], ["O", 0.7522, 0.9681, 0.6087], ["Al", 0.3256, 0.9215, 0.7505], ["Al", 0.0094, 0.9071, 0.514], ["O", 0.5874, 0.7022, 0.6993], ["Si", 0.8761, 0.5007, 0.7851], ["O", 0.4479, 0.3961, 0.5663], ["O", 0.3833, 0.2842, 0.7429], ["O", 0.0491, 0.0619, 0.7109], ["O", 0.926, 0.8893, 0.8909], ["Al", 0.54, 0.1883, 0.6533], ["O", 0.501, 0.1209, 0.9668], ["O", 0.6297, 0.1232, 0.7784], ["O", 0.9002, 0.6005, 0.7534], ["Si", 0.685, 0.5356, 0.4803], ["O", 0.2669, 0.0534, 0.728], ["Al", 0.8564, 0.6985, 0.5283], ["O", 0.3646, 0.9646, 0.461], ["O", 0.5598, 0.828, 0.5693], ["O", 0.8562, 0.1799, 0.7368], ["O", 0.1254, 0.6092, 0.9814], ["O", 0.4186, 0.847, 0.7219], ["O", 0.6969, 0.9394, 0.8845], ["O", 0.521, 0.041, 0.541], ["O", 0.152, 0.5535, 0.4602], ["Si", 0.0891, 0.5395, 0.8404], ["O", 0.3881, 0.42, 0.9003], ["O", 0.4901, 0.8401, 0.6485], ["O", 0.3735, 0.4459, 0.4592], ["O", 0.684, 0.5189, 0.9445], ["Si", 0.0531, 0.9373, 0.8739], ["O", 0.6076, 0.5885, 0.4439], ["O", 0.6031, 0.2484, 0.5297], ["Al", 0.4579, 0.4141, 0.7564], ["O", 0.5695, 0.33, 0.6573], ["O", 0.3014, 0.0268, 0.954], ["O", 0.9415, 0.0037, 0.4756], ["O", 0.6656, 0.1159, 0.6569], ["O", 0.4437, 0.1109, 0.6853], ["Al", 0.0678, 0.5527, 0.933], ["O", 0.4495, 0.8889, 0.9816], ["Al", 0.3299, 0.0848, 0.6485], ["Al", 0.1329, 0.7885, 0.8071], ["O", 0.0002, 0.3645, 0.4693], ["Si", 0.4346, 0.9985, 0.954], ["Si", 0.6375, 0.6496, 0.9314], ["O", 0.273, 0.5534, 0.5373], ["O", 0.7112, 0.5112, 0.671], ["O", 0.8629, 0.1661, 0.623], ["O", 0.7313, 0.0736, 0.9549], ["Al", 0.3502, 0.5091, 0.5805], ["Si", 0.9141, 0.7393, 0.7518], ["O", 0.4873, 0.9749, 0.9111], ["Si", 0.8571, 0.3149, 0.7218], ["O", 0.9519, 0.4587, 0.9294], ["O", 0.0383, 0.8714, 0.6327], ["O", 0.0295, 0.2025, 0.5266], ["Al", 0.9611, 0.1488, 0.8554], ["O", 0.7629, 0.6487, 0.4908], ["Si", 0.5522, 0.019, 0.7926], ["O", 0.5319, 0.4257, 0.7993], ["Si", 0.71, 0.8874, 0.7497], ["O", 0.9402, 0.3158, 0.6847], ["O", 0.1932, 0.4477, 0.9405], ["O", 0.1078, 0.0097, 0.9106], ["Si", 0.9249, 0.3304, 0.9172], ["O", 0.2502, 0.2359, 0.9145], ["Al", 0.9071, 0.0458, 0.7181], ["O", 0.935, 0.257, 0.9576], ["Al", 0.1197, 0.1733, 0.5743], ["Al", 0.256, 0.4827, 0.4912], ["Al", 0.7539, 0.7207, 0.598], ["O", 0.7835, 0.8047, 0.5559], ["O", 0.7836, 0.3221, 0.9029], ["O", 0.1872, 0.4415, 0.8323], ["O", 0.8366, 0.8887, 0.9568], ["Al", 0.9218, 0.8418, 0.6623], ["O", 0.6854, 0.2937, 0.8307], ["O", 0.7499, 0.4984, 0.8058], ["O", 0.2588, 0.7525, 0.4966], ["O", 0.9683, 0.5111, 0.8212], ["O", 0.7392, 0.061, 0.5289], ["O", 0.2533, 0.2163, 0.561], ["O", 0.8264, 0.2204, 0.4866], ["O", 0.185, 0.8108, 0.5778], ["Al", 0.7543, 0.2065, 0.8643], ["O", 0.1175, 0.0293, 0.5824], ["O", 0.2207, 0.1822, 0.6699], ["O", 0.8094, 0.9893, 0.755], ["O", 0.2368, 0.8526, 0.7804], ["O", 0.5199, 0.6365, 0.9078], ["O", 0.1705, 0.63, 0.8101], ["Si", 0.6139, 0.1186, 0.518], ["Al", 0.8114, 0.989, 0.915], ["Al", 0.8624, 0.3622, 0.4925], ["O", 0.1182, 0.167, 0.4549], ["Al", 0.5893, 0.3861, 0.5483], ["O", 0.0358, 0.0336, 0.8399], ["O", 0.8454, 0.163, 0.8213], ["Al", 0.6605, 0.4004, 0.9152], ["O", 0.6137, 0.6918, 0.9779], ["O", 0.2057, 0.338, 0.4911], ["Si", 0.1501, 0.9164, 0.6082], ["O", 0.3677, 0.8762, 0.5397], ["O", 0.9513, 0.796, 0.7101], ["O", 0.2577, 0.9629, 0.6356], ["O", 0.534, 0.4604, 0.7174], ["O", 0.6264, 0.6672, 0.617], ["O", 0.6977, 0.4227, 0.5797], ["O", 0.7228, 0.3357, 0.7154], ["Si", 0.5274, 0.8248, 0.6945], ["Al", 0.5021, 0.7494, 0.6083], ["O", 0.1225, 0.8325, 0.8564], ["O", 0.6226, 0.1452, 0.8881], ["O", 0.1407, 0.9532, 0.492], ["O", 0.3581, 0.345, 0.9731], ["O", 0.1555, 0.2417, 0.7437], ["Al", 0.6272, 0.1629, 0.9402], ["Al", 0.8712, 0.778, 0.9225], ["Si", 0.7813, 0.0667, 0.6398], ["Al", 0.2847, 0.7301, 0.5507], ["Si", 0.0898, 0.264, 0.4877], ["Al", 0.1906, 0.3314, 0.6471], ["O", 0.13, 0.1387, 0.9817], ["O", 0.2853, 0.3987, 0.6117], ["O", 0.8852, 0.4312, 0.5355], ["O", 0.4203, 0.1786, 0.6176], ["Al", 0.1892, 0.1122, 0.933], ["O", 0.3106, 0.471, 0.7674], ["Si", 0.5837, 0.0088, 0.8793], ["O", 0.3869, 0.6598, 0.5879], ["Al", 0.2435, 0.3578, 0.7349], ["Si", 0.6326, 0.4122, 0.6888], ["O", 0.5984, 0.1006, 0.4689]]}, "definitions": "The barrier for holes is the channel's valence edge less the insulator's, and that for electrons is the insulator's conduction edge less the channel's. By our own rule, the glass's valence edge passes over one filled level for every 20 anions, which in oxides usually puts it 0.2 to 0.7 eV under the highest, and with nitrogen can put it further. Its conduction edge passes over up to as many empty levels that are spread over fewer than ten atoms.", "run_times": ["r²SCAN and HSE06 on the channel's crystal in our DFT code (8 atoms): 322 s on 16 vCPUs (Intel Xeon).", "melt, quench and vibrations of the glass with PET-MAD, 6 runs (116 atoms): 2,317 to 2,415 s each on 4 vCPUs (AMD EPYC).", "r²SCAN relaxation of the glass in our DFT code, 6 runs (116 atoms): 118 to 211 s each on 16 vCPUs (AMD EPYC, Intel Xeon).", "levels of the glass in our DFT code, once with HSE06 and twice with dielectric-dependent PBE0, 6 runs (116 atoms): 167 to 314 s each on 16 vCPUs (AMD EPYC, Intel Xeon).", "melt and quench of the insulator on the channel with PET-MAD, 10 runs (262 atoms): 750 to 1,568 s each on 16 vCPUs (AMD EPYC, Intel Xeon).", "r²SCAN relaxation of the stack in our DFT code, 10 runs (262 atoms): 195 to 377 s each on 16 vCPUs (AMD EPYC, Intel Xeon)."]}